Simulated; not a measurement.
{"series": "Responses to fields and strains: ZrO2 with 2 X on cation sites, 2 Sc on cation sites and 2 anion vacancies, in a cell of 32 formula units, stress-free", "what_changes": "the element X", "about": "These values are gathered from the members' own records, and the series may have further members that aren't given here. A pair of members is compared in the methods that have both. The methods disagree on it if two put it in opposite orders, each by more than any stated margin, and it's otherwise too close to tell if one is within that margin. Signs are counted likewise. A percentage is null where the mean size is within the margin. Agreement between methods doesn't show that they're right.", "quantities": [{"quantity": "the polar phase's mean static permittivity", "methods_and_checks": ["DFT, for one domain at 0 K, from structures that the learned potential PET-MAD proposed. Each functional has its own relaxations. Against measurements, the static permittivity of stress-free cells in r²SCAN+rVV10 had errors of −31 to +145% (8 values) in HfO2 and its alloys and −11 to +27% (6 values) in ZrO2 and its alloys."], "members": [{"member": "La", "note": "Its own record lists a doubt. Of two searches for the stress-free polar phase, before any neutral vacancy was added, the less distorted cell was kept, which lay 11% of the way to another phase or variant. The other, at 34%, was 7 meV per formula unit lower in r²SCAN+rVV10.", "r²SCAN+rVV10": 26.1, "r²SCAN": 26.9, "PBEsol": 27.4, "LDA": 26.3, "HSE06": 25.9}, {"member": "Al", "note": "In r²SCAN and HSE06 the polar cell lies 27 to 28% of the way from the pure phase to the tetragonal phase, so its piezoelectric constants can be far from an undistorted one's. Of two searches for the stress-free polar phase, before any neutral vacancy was added, the less distorted cell was kept, which lay 23% of the way to another phase or variant. The other, at 30%, was 5 meV per formula unit lower in r²SCAN+rVV10. The polar phase's ions don't respond linearly to fields of ±1 MV/cm in r²SCAN+rVV10, so its linear values may hold only for much smaller ones.", "r²SCAN+rVV10": 31.2, "r²SCAN": 32.1, "PBEsol": 31.0, "HSE06": 30.7}, {"member": "Y", "note": "Its own record lists a doubt. Of two searches for the stress-free polar phase, before any neutral vacancy was added, the less distorted cell was kept, which lay 16% of the way to another phase or variant. The other, at 41%, was 4 meV per formula unit lower in r²SCAN+rVV10.", "r²SCAN+rVV10": 26.6, "r²SCAN": 27.0, "PBEsol": 27.8, "LDA": 30.2, "HSE06": 25.8}, {"member": "Gd", "note": "Its own record lists a doubt. Of two searches for the stress-free polar phase, before any neutral vacancy was added, the less distorted cell was kept, which lay 15% of the way to another phase or variant. The other, at 40%, was 6 meV per formula unit lower in r²SCAN+rVV10.", "r²SCAN+rVV10": 26.4, "r²SCAN": 26.9, "PBEsol": 27.6, "LDA": 28.2, "HSE06": 25.7}, {"member": "Ga", "note": "In every method the polar cell lies 27 to 40% of the way from the pure phase to the tetragonal phase, so its piezoelectric constants can be far from an undistorted one's. The polar phase's ions don't respond linearly to fields of ±1 MV/cm in r²SCAN+rVV10, so its linear values may hold only for much smaller ones.", "r²SCAN+rVV10": 30.5, "r²SCAN": 35.2, "PBEsol": 32.7, "LDA": 42.6, "HSE06": 30.8}], "agreement": {"margin": 0.3, "all methods": {"on_each_member's_sign": {"agree": 5, "disagree": 0}, "on_each_pair's_order": {"agree": 6, "disagree": 1, "too_close_to_tell": 3}}, "r²SCAN against r²SCAN+rVV10": {"on_each_member's_sign": {"agree": 5, "disagree": 0}, "on_each_pair's_order": {"agree": 6, "disagree": 1, "too_close_to_tell": 3}, "mean_difference": 1.46, "mean_absolute_difference_as_percent_of_the_mean_size": 5.2, "mean_absolute_difference_in_changes_between_members_as_percent_of_their_mean_size": 62.9}, "PBEsol against r²SCAN+rVV10": {"on_each_member's_sign": {"agree": 5, "disagree": 0}, "on_each_pair's_order": {"agree": 7, "disagree": 1, "too_close_to_tell": 2}, "mean_difference": 1.14, "mean_absolute_difference_as_percent_of_the_mean_size": 4.3, "mean_absolute_difference_in_changes_between_members_as_percent_of_their_mean_size": 34.3}, "HSE06 against r²SCAN+rVV10": {"on_each_member's_sign": {"agree": 5, "disagree": 0}, "on_each_pair's_order": {"agree": 6, "disagree": 0, "too_close_to_tell": 4}, "mean_difference": -0.38, "mean_absolute_difference_as_percent_of_the_mean_size": 1.8, "mean_absolute_difference_in_changes_between_members_as_percent_of_their_mean_size": 18.9}, "LDA against r²SCAN+rVV10": {"on_each_member's_sign": {"agree": 4, "disagree": 0}, "on_each_pair's_order": {"agree": 4, "disagree": 0, "too_close_to_tell": 2}, "mean_difference": 4.42, "mean_absolute_difference_as_percent_of_the_mean_size": 16.1, "mean_absolute_difference_in_changes_between_members_as_percent_of_their_mean_size": 279.9}}}, {"quantity": "the polar phase's e33, in C/m²", "methods_and_checks": ["DFT, for one domain at 0 K, from structures that the learned potential PET-MAD proposed. Each functional has its own relaxations. Signs are for an axis along the polarisation, as counted from the fluorite structure. This quantity wasn't checked against measurements in HfO2 or ZrO2."], "members": [{"member": "La", "note": "Its own record lists a doubt. Of two searches for the stress-free polar phase, before any neutral vacancy was added, the less distorted cell was kept, which lay 11% of the way to another phase or variant. The other, at 34%, was 7 meV per formula unit lower in r²SCAN+rVV10.", "r²SCAN": -1.26, "PBEsol": -1.28, "LDA": -1.5, "HSE06": -1.18}, {"member": "Al", "note": "In r²SCAN and HSE06 the polar cell lies 27 to 28% of the way from the pure phase to the tetragonal phase, so its piezoelectric constants can be far from an undistorted one's. Of two searches for the stress-free polar phase, before any neutral vacancy was added, the less distorted cell was kept, which lay 23% of the way to another phase or variant. The other, at 30%, was 5 meV per formula unit lower in r²SCAN+rVV10. The polar phase's ions don't respond linearly to fields of ±1 MV/cm in r²SCAN+rVV10, so its linear values may hold only for much smaller ones.", "r²SCAN": -1.98, "PBEsol": -1.83, "HSE06": -1.83}, {"member": "Y", "note": "Its own record lists a doubt. Of two searches for the stress-free polar phase, before any neutral vacancy was added, the less distorted cell was kept, which lay 16% of the way to another phase or variant. The other, at 41%, was 4 meV per formula unit lower in r²SCAN+rVV10.", "r²SCAN": -0.87, "PBEsol": -0.97, "LDA": -0.95, "HSE06": -0.77}, {"member": "Gd", "note": "Its own record lists a doubt. Of two searches for the stress-free polar phase, before any neutral vacancy was added, the less distorted cell was kept, which lay 15% of the way to another phase or variant. The other, at 40%, was 6 meV per formula unit lower in r²SCAN+rVV10.", "r²SCAN": -1.02, "PBEsol": -1.11, "LDA": -1.25, "HSE06": -0.91}, {"member": "Ga", "note": "In every method the polar cell lies 27 to 40% of the way from the pure phase to the tetragonal phase, so its piezoelectric constants can be far from an undistorted one's. The polar phase's ions don't respond linearly to fields of ±1 MV/cm in r²SCAN+rVV10, so its linear values may hold only for much smaller ones.", "r²SCAN": -0.97, "PBEsol": -2.19, "LDA": -4.61, "HSE06": -0.82}]}, {"quantity": "the polar phase's d33 with its plane clamped, in pm/V", "methods_and_checks": ["DFT, for one domain at 0 K, from structures that the learned potential PET-MAD proposed. Each functional has its own relaxations. Signs are for an axis along the polarisation, as counted from the fluorite structure. This quantity wasn't checked against measurements in HfO2 or ZrO2."], "members": [{"member": "La", "note": "Its own record lists a doubt. Of two searches for the stress-free polar phase, before any neutral vacancy was added, the less distorted cell was kept, which lay 11% of the way to another phase or variant. The other, at 34%, was 7 meV per formula unit lower in r²SCAN+rVV10.", "r²SCAN": -3.59, "PBEsol": -3.76, "LDA": -4.19}, {"member": "Al", "note": "In r²SCAN and HSE06 the polar cell lies 27 to 28% of the way from the pure phase to the tetragonal phase, so its piezoelectric constants can be far from an undistorted one's. Of two searches for the stress-free polar phase, before any neutral vacancy was added, the less distorted cell was kept, which lay 23% of the way to another phase or variant. The other, at 30%, was 5 meV per formula unit lower in r²SCAN+rVV10. The polar phase's ions don't respond linearly to fields of ±1 MV/cm in r²SCAN+rVV10, so its linear values may hold only for much smaller ones.", "r²SCAN": -5.66, "PBEsol": -5.11, "HSE06": -5.11}, {"member": "Y", "note": "Its own record lists a doubt. Of two searches for the stress-free polar phase, before any neutral vacancy was added, the less distorted cell was kept, which lay 16% of the way to another phase or variant. The other, at 41%, was 4 meV per formula unit lower in r²SCAN+rVV10.", "r²SCAN": -2.3, "PBEsol": -2.64, "LDA": -2.39, "HSE06": -1.96}, {"member": "Gd", "note": "Its own record lists a doubt. Of two searches for the stress-free polar phase, before any neutral vacancy was added, the less distorted cell was kept, which lay 15% of the way to another phase or variant. The other, at 40%, was 6 meV per formula unit lower in r²SCAN+rVV10.", "r²SCAN": -2.72, "PBEsol": -3.05, "LDA": -3.25, "HSE06": -2.36}, {"member": "Ga", "note": "In every method the polar cell lies 27 to 40% of the way from the pure phase to the tetragonal phase, so its piezoelectric constants can be far from an undistorted one's. The polar phase's softest strain has a modulus of 52 GPa in r²SCAN+rVV10, 41 GPa in r²SCAN, 49 GPa in PBEsol, 27 GPa in LDA and 42 GPa in HSE06, so the constants d that involve it are uncertain. The polar phase's ions don't respond linearly to fields of ±1 MV/cm in r²SCAN+rVV10, so its linear values may hold only for much smaller ones.", "r²SCAN": -2.41, "PBEsol": -6.93, "LDA": -24.19, "HSE06": -2.05}]}, {"quantity": "the tetragonal phase's mean static permittivity", "methods_and_checks": ["DFT, for one domain at 0 K, from structures that the learned potential PET-MAD proposed. Each functional has its own relaxations. Against measurements, the static permittivity of stress-free cells in r²SCAN+rVV10 had errors of −31 to +145% (8 values) in HfO2 and its alloys and −11 to +27% (6 values) in ZrO2 and its alloys."], "members": [{"member": "La", "note": "In every method the tetragonal cell has distorted with the cell's own period, and only 43 to 71% of the Hf and Zr that could have eight bonds keep them. That can halve its permittivity. In r²SCAN+rVV10 the tetragonal cell would deform if it were wholly free, so its permittivity is only that of a held cell. The other methods weren't tested for that. The tetragonal phase's atoms moved further after its cell was relaxed, which leaves a stress of 0.4 GPa in PBEsol.", "PBEsol": 45.8, "LDA": 47.6, "HSE06": 32.4}, {"member": "Al", "note": "In every method the tetragonal cell has distorted with the cell's own period, and only 62% of the Hf and Zr that could have eight bonds keep them. That can halve its permittivity.", "r²SCAN+rVV10": 31.1, "r²SCAN": 36.1, "PBEsol": 34.0, "LDA": 29.4, "HSE06": 33.6}, {"member": "Y", "note": "In HSE06 the tetragonal cell has distorted with the cell's own period, and only 57% of the Hf and Zr that could have eight bonds keep them. That can halve its permittivity. The other methods are in a less distorted form.", "r²SCAN+rVV10": 33.9, "r²SCAN": 41.0, "PBEsol": 36.6, "LDA": 33.3, "HSE06": 30.2}, {"member": "Gd", "note": "In r²SCAN and HSE06 the tetragonal cell has distorted with the cell's own period, and only 57% of the Hf and Zr that could have eight bonds keep them. That can halve its permittivity. The other methods are in a less distorted form.", "r²SCAN+rVV10": 34.2, "r²SCAN": 33.1, "PBEsol": 36.3, "LDA": 33.7, "HSE06": 30.5}, {"member": "Ga", "r²SCAN+rVV10": 30.2, "r²SCAN": 31.5, "PBEsol": 32.4, "LDA": 30.0, "HSE06": 30.3}]}, {"quantity": "the monoclinic phase's mean static permittivity", "methods_and_checks": ["DFT, for one domain at 0 K, from structures that the learned potential PET-MAD proposed. Each functional has its own relaxations. Against measurements, the static permittivity of stress-free cells in r²SCAN+rVV10 had errors of −31 to +145% (8 values) in HfO2 and its alloys and −11 to +27% (6 values) in ZrO2 and its alloys."], "members": [{"member": "La", "r²SCAN+rVV10": 20.7, "r²SCAN": 20.6, "PBEsol": 20.9, "LDA": 20.0, "HSE06": 19.7}, {"member": "Al", "r²SCAN+rVV10": 19.9, "r²SCAN": 20.7, "PBEsol": 20.7, "LDA": 19.2, "HSE06": 22.9}, {"member": "Y", "r²SCAN+rVV10": 19.1, "r²SCAN": 19.5, "PBEsol": 19.9, "LDA": 18.7, "HSE06": 18.7}, {"member": "Gd", "r²SCAN+rVV10": 19.4, "r²SCAN": 19.7, "PBEsol": 20.1, "LDA": 19.0, "HSE06": 19.0}, {"member": "Ga", "r²SCAN+rVV10": 19.6, "r²SCAN": 20.0, "PBEsol": 20.5, "LDA": 19.2, "HSE06": 19.4}], "agreement": {"margin": 0.2, "all methods": {"on_each_member's_sign": {"agree": 5, "disagree": 0}, "on_each_pair's_order": {"agree": 5, "disagree": 1, "too_close_to_tell": 4}}, "r²SCAN against r²SCAN+rVV10": {"on_each_member's_sign": {"agree": 5, "disagree": 0}, "on_each_pair's_order": {"agree": 7, "disagree": 0, "too_close_to_tell": 3}, "mean_difference": 0.36, "mean_absolute_difference_as_percent_of_the_mean_size": 2.0, "mean_absolute_difference_in_changes_between_members_as_percent_of_their_mean_size": 51.4}, "PBEsol against r²SCAN+rVV10": {"on_each_member's_sign": {"agree": 5, "disagree": 0}, "on_each_pair's_order": {"agree": 6, "disagree": 0, "too_close_to_tell": 4}, "mean_difference": 0.68, "mean_absolute_difference_as_percent_of_the_mean_size": 3.4, "mean_absolute_difference_in_changes_between_members_as_percent_of_their_mean_size": 40.5}, "LDA against r²SCAN+rVV10": {"on_each_member's_sign": {"agree": 5, "disagree": 0}, "on_each_pair's_order": {"agree": 7, "disagree": 0, "too_close_to_tell": 3}, "mean_difference": -0.52, "mean_absolute_difference_as_percent_of_the_mean_size": 2.6, "mean_absolute_difference_in_changes_between_members_as_percent_of_their_mean_size": 24.3}, "HSE06 against r²SCAN+rVV10": {"on_each_member's_sign": {"agree": 5, "disagree": 0}, "on_each_pair's_order": {"agree": 8, "disagree": 1, "too_close_to_tell": 1}, "mean_difference": 0.2, "mean_absolute_difference_as_percent_of_the_mean_size": 5.1, "mean_absolute_difference_in_changes_between_members_as_percent_of_their_mean_size": 221.6}}}]}